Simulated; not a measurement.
{"formula": "Sc4PdGaAl2", "space_group": "R-3m", "property": "relaxed structure and formation energy", "method": {"name": "r²SCAN", "program": "dft", "known_error": "On alloys and other crystals with few anions or none in our tests, it missed measured formation enthalpies by 0.05 eV per atom and volumes by 1.5% on average. Its competing phases and elements may have used any of our builds. Put on one zero, their energies agreed within 0.13 meV per atom in nine of ten, but about one magnetic run in fifty ended in another state."}, "notes": ["A learned potential took the relaxation's first steps, and DFT finished it. No distortion of lower symmetry was looked for, except any that an order of spins or orbitals brings, so the crystal may be unstable against one.", "The hull is built from a list of measured and predicted phases of these elements, in the same method. Most of those were relaxed by a learned potential and then loosely by DFT, which in a few left the potential's cell as it was.", "In our tests the cohesive energies of 22 transition metals missed by 0.4 eV per atom on average, and a compound carries its elements' errors in proportion.", "The states at the Fermi level are averaged over about 0.1 eV.", "A label such as Sc1 counts that element's sites, in the structure's order.", "Our list of phases has no other structure of this formula, so none was compared."], "structure": {"cell": {"a": 4.747, "c": 23.27}, "sites": [["Sc", "6c", 0, 0, 0.1245], ["Sc", "6c", 0, 0, 0.3747], ["Pd", "3a", 0, 0, 0], ["Ga", "3b", 0, 0, 0.5], ["Al", "6c", 0, 0, 0.2515]], "relaxed_in": "r²SCAN", "before_relaxation": {"source": "a calculated one from the Alexandria database", "space_group": "R-3m", "cell": {"a": 4.764, "c": 23.335}, "sites": [["Sc", "6c", 0, 0, 0.1246], ["Sc", "6c", 0, 0, 0.375], ["Pd", "3a", 0, 0, 0], ["Ga", "3b", 0, 0, 0.5], ["Al", "6c", 0, 0, 0.2515]]}}, "values": {"formation_energy_eV_per_atom": -0.593, "energy_above_hull_meV_per_atom": 84, "cohesive_energy_eV_per_atom": 4.37, "band_gap_eV": 0.0, "states_at_fermi_level_per_eV_per_atom": 0.53, "unenhanced_sommerfeld_coefficient_mJ_per_K2_per_mol_of_atoms": 1.26, "density_g_per_cm3": 4.5, "volume_Å3_per_atom": 18.92, "magnetic_order": "none", "dimensions_of_bonding": 3, "is_polar": false, "nearest_neighbours_Å": {"Sc–Al": 2.87, "Sc–Pd": 2.9, "Sc–Ga": 2.91}, "neighbours": {"Sc1": "1 Pd at 2.90 Å, 3 Ga at 2.91 Å, 4 Al (3 at 2.92 and 1 at 2.95 Å) and 6 Sc (3 at 3.35 and 3 at 3.37 Å)", "Sc2": "4 Al (1 at 2.87 and 3 at 2.90 Å), 3 Pd at 2.91 Å, 1 Ga at 2.91 Å and 6 Sc at 3.35 Å", "Pd": "8 Sc (2 at 2.90 and 6 at 2.91 Å) and 6 Al at 3.34 Å", "Ga": "8 Sc at 2.91 Å [cube]", "Al": "8 Sc at 2.87 to 2.95 Å and 3 Pd at 3.34 Å"}, "shortest_distances_of_other_pairs_Å": {"Ga–Al": 3.38}, "lowest_mixture_of_other_formulas": [{"formula": "Sc11Pd4Al9", "space_group": "Cmmm", "share_of_atoms": 0.605, "formation_energy_eV_per_atom": -0.677, "structure_is_from": "Alexandria"}, {"formula": "Sc3Ga2", "space_group": "I4/mcm", "share_of_atoms": 0.312, "formation_energy_eV_per_atom": -0.643, "structure_is_from": "the Materials Project"}, {"formula": "Sc6Pd5Al7", "space_group": "P6_3/mcm", "share_of_atoms": 0.059, "formation_energy_eV_per_atom": -0.864, "structure_is_by_analogy": true}, {"formula": "Sc2Pd", "space_group": "Fd-3m", "share_of_atoms": 0.023, "formation_energy_eV_per_atom": -0.662, "structure_is_from": "the Materials Project"}], "energy_above_that_mixture_meV_per_atom": 84}, "notes_on_the_results": {"notes": ["The formation energy is relative to hcp Sc (ferromagnetic in r²SCAN, unlike the real metal; the moments lower that metal by about 40 meV per Sc atom), fcc Pd (ferromagnetic in r²SCAN, unlike the real metal; the moments lower that metal by about 10 meV per Pd atom), α-Ga and fcc Al.", "No lower state came from starting with parallel or opposed spins."]}, "run_times": {"relaxation_and_ground_state": ["The learned potential PET-MAD, first guess at the structure, which DFT may not use (8 atoms): 10 s on 4 vCPUs (AMD EPYC).", "r²SCAN single point, 9 runs (8 atoms): from 7 s (64 k-points, spin-polarised) to 19 s (256 k-points, spin-polarised, light settings) on 4 vCPUs (AMD EPYC), summing to 1.9 min.", "r²SCAN single point, 2 runs (16 atoms, 128 k-points, spin-polarised, light settings): 9 to 10 s each on 16 vCPUs (AMD EPYC).", "r²SCAN relaxation (8 atoms, 256 k-points, 5 steps): 15 s on 4 vCPUs (AMD EPYC).", "r²SCAN single point with band energies (8 atoms, 338 k-points, bands at 154 k-points): 9 s on 16 vCPUs (AMD EPYC).", "Together these used 17 vCPU-minutes."]}}